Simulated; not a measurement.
{"material": "amorphous Ge₄₂Te₅₈", "nominal_atomic_percent": {"Ge": 42.0, "Te": 58.0}, "how_its_cells_were_made": "A learned potential (a NEP) cooled 6 melts of about 100 atoms (starting temperature 1200 K) at 0.7 to 6.3 K/ps, under 0.3 GPa, and another, PET-MAD, annealed them. VASP, in r²SCAN+rVV10 without spin, then relaxed each glass's atoms and volume at 0 K. The melts were cooled under a load, which was chosen to bring six trial glasses near their measured densities. So fast a quench leaves more disorder than a real glass has, and the composition may really crystallise or unmix.", "cell": "Number 2 of 6. One cell's values scatter about the glass's.", "atoms_in_the_cell": {"Ge": 42, "Te": 58}, "structure": {"method": "A learned potential's quench, last relaxed in r²SCAN+rVV10 by our DFT code.", "cubic_cell_side_angstrom": 14.599, "positions_angstrom": {"Ge": [[7.67, 11.48, 2.9], [12.34, 3.69, 9.57], [10.49, 11.2, 9.84], [14.37, 10.73, 5.39], [13.95, 10.5, 11.94], [1.27, 8.17, 2.79], [9.92, 2.19, 1.84], [1.18, 5.08, 9.54], [13.79, 13.22, 5.64], [2.71, 9.04, 13.85], [8.89, 6.25, 5.95], [7.4, 12.41, 6.94], [7.34, 1.68, 9.4], [10.9, 11.28, 5.97], [12.14, 7.61, 12.43], [2.79, 10.21, 10.27], [10.79, 0.17, 7.64], [10.57, 11.31, 13.33], [4.32, 9.53, 8.24], [3.87, 3.21, 7.9], [2.93, 5.76, 0.16], [4.03, 13.83, 9.28], [0.17, 1.82, 3.79], [1.49, 2.18, 0.28], [0.76, 7.64, 6.77], [9.47, 4.64, 2.48], [4.99, 3.18, 1.95], [3.77, 6.43, 10.87], [10.7, 4.59, 13.3], [12.41, 7.68, 4.02], [4.18, 13.13, 12.93], [3.21, 0.17, 5.33], [8.09, 7.99, 4.38], [0.27, 1.77, 7.46], [6.97, 5.7, 9.02], [10.01, 4.19, 9.05], [7.82, 1.36, 0.77], [9.78, 8.03, 0.67], [3.06, 11.71, 2.12], [11.03, 0.48, 3.4], [1.72, 13.17, 12.97], [10.34, 0.65, 11.57]], "Te": [[2.13, 9.77, 5.96], [10.71, 4.75, 4.86], [5.18, 0.73, 7.31], [4.57, 10.66, 12.2], [9.32, 13.87, 5.05], [14.32, 3.37, 1.79], [2.86, 6.25, 7.7], [9.75, 9.84, 3.6], [11.48, 5.9, 1.1], [9.37, 7.3, 12.55], [3.91, 9.07, 2.15], [1.38, 8.28, 11.35], [5.24, 3.92, 10.14], [4.83, 6.92, 13.43], [8.65, 10.11, 11.94], [8.99, 10.26, 7.56], [8.91, 13.96, 9.51], [7.49, 6.76, 2.09], [12.39, 9.12, 10.15], [12.41, 12.53, 8.04], [5.85, 8.5, 5.66], [5.26, 12.51, 0.62], [12.55, 1.79, 5.17], [8.87, 2.65, 7.3], [8.07, 14.23, 13.33], [3.56, 5.21, 2.61], [5.28, 0.4, 11.5], [8.81, 3.29, 11.21], [2.09, 2.72, 5.38], [0.22, 0.66, 13.15], [13.77, 4.76, 7.7], [0.68, 7.12, 0.37], [12.68, 1.12, 9.58], [6.48, 0.09, 2.71], [12.12, 12.83, 11.94], [3.46, 1.03, 1.62], [5.83, 11.75, 9.04], [12.58, 9.03, 6.48], [5.8, 11.29, 4.97], [13.07, 4.62, 11.88], [1.38, 13.76, 7.13], [12.58, 13.63, 1.79], [0.56, 13.94, 2.99], [12.17, 9.59, 14.39], [1.9, 2.37, 9.54], [6.37, 5.43, 6.35], [1.09, 12.35, 10.51], [2.42, 3.84, 13.14], [5.87, 8.03, 10.03], [1.11, 11.36, 0.14], [6.65, 9.53, 1.16], [6.51, 3.43, 14.4], [0.21, 6.27, 4.41], [9.96, 6.75, 8.29], [6.55, 2.63, 3.99], [11.34, 2.17, 14.23], [13.84, 9.92, 2.91], [9.64, 12.79, 0.68]]}}, "density": {"method": "The volume that VASP's r²SCAN+rVV10 gave after the learned potential's quench.", "known_error": "It was about 4% under the measured density in 32 chalcogenide glasses and films.", "g_per_cm3": 5.58}, "thermal_conductivity": {"method": "Calculated by the harmonic theory of Allen and Feldman, in r²SCAN+rVV10 without spin, by our plane-wave PAW DFT code. That relaxed the cell's atoms again at its volume, to 0.003 eV/Å, and found its force constants by perturbation theory, at 300 eV and Γ. They were interpolated to 4×4×4 wavevectors. The long-ranged forces of the Born charges are left out in this cell, where the filled and empty levels at that k-point, which may be a defect's, lie within 0.5 eV, and the levels there are smeared by 0.05 eV. A mode's diffusivity sums its couplings to the others by the heat flux, and we gave that sum's delta function a Gaussian's standard deviation of 0.31 meV, which is four spacings of the lower half of the modes. The modes have Bose–Einstein statistics, and the structure is frozen at every temperature. Anharmonicity, the long free paths of sound waves, any electrons' heat and a film's interfaces are left out.", "known_error": "It usually reads low, and it failed its check on changes. For about 35 chalcogenide glasses and films at room temperature, it gave a median of about 0.75 of the measured value, and 0.6 to 1.15 for eight in ten. Most bulk selenides read about 0.7, as did Ge₂Sb₂Te₅, the best-measured film, while one laboratory's films and two Te-rich glasses mostly read high. It followed the changes among bulk Ge–Ga–Se glasses, but among like tellurides it did worse than assuming none. Other temperatures are unchecked, and many such glasses soften or crystallise below 600 K.", "at_300_k_w_per_m_k": 0.169, "along_x_y_and_z_at_300_k_w_per_m_k": [0.16, 0.185, 0.163], "by_temperature_w_per_m_k": {"100 K": 0.157, "150 K": 0.164, "200 K": 0.167, "250 K": 0.169, "300 K": 0.169, "400 K": 0.17, "500 K": 0.17, "600 K": 0.171}}, "notes_on_the_results": {"remarks": ["3 of the 6 melts showed Bragg peaks at first, and ended amorphous only when cooled again, faster."]}, "run_times": ["r²SCAN+rVV10 relaxation, perturbation theory and Allen–Feldman sums in our DFT code (100 atoms): 1,025 s on 16 vCPUs (AMD EPYC)."]}